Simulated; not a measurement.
{"property": "migration barrier, by several methods", "host": "HfSiO4", "host_structure": "zircon-type", "defect": "interstitial Fe", "charge": 0, "unpaired_electrons": 2, "definition": "The highest point of the lowest path that was found on which the guest can travel without end in at least one direction, counted from the defect's lowest form (a form is a relaxed local minimum), at a fixed charge and spin. As for diffusion in equilibrium, the path needn't pass through that form, though a guest that starts there has to get out of it first. The guest may take a host atom's site while that atom stays beside it (within 3.3 Å for the lowest form, unless the path has a lower one, and about 4.7 Å on the way, or 0.3 Å more in the larger cell). It leaves out the energy to form the defect, and any trapping at others. That path is r²SCAN's, for travel along [0 0 1]. A rough first look in r²SCAN tried the charges +3, +2, +1 and 0. This one was taken as the lowest of those over part of the gap. It needn't be the stable one at a given Fermi level.", "in_every_method": "The structures are r²SCAN's, in fixed supercells on the host's r²SCAN lattice, and the other methods' values are at those. A method shares the doubts of those that it builds on. There is no zero-point, thermal or spin–orbit term, and the two functionals have no added dispersion term. The number of unpaired electrons is held.", "check_against_measurements": "The only measured barriers of interstitials in oxides were of H, Li and He in TiO₂, SnO₂ and In₂O₃. The methods agreed far better with each other than with those. The search can miss a lower form or path, which no later method would mend, and a measured barrier can include trapping or be along a harder direction.", "methods": [{"method": "r²SCAN", "program": "dft", "how": "Plane-wave PAW DFT, on the host's r²SCAN lattice, with the supercell fixed and all atoms free. Forms were relaxed from many starts and joined by climbing-image elastic bands, in r²SCAN at 420 eV, in 96 sites with one mean-value k-point. The search then went on from its low forms and hops in 324 sites with the Γ point. In all it took 77 relaxations and 39 bands in r²SCAN. r²SCAN's barrier is from single points on the deciding structures, at 520 eV with one mean-value k-point. Those runs were made earlier, and aren't among the times below.", "known_error": "It missed 5 measured barriers in oxides by 0.42 eV on average (at worst 1.16 too low).", "barrier_eV": 0.43}, {"method": "HSE06", "program": "dft", "how": "r²SCAN's value, plus the change from r²SCAN to HSE06 in self-consistent single points, in 96 sites at 520 eV with one mean-value k-point.", "known_error": "It missed 5 measured barriers in oxides by 0.44 eV on average (at worst 1.17 too low).", "barrier_eV": 0.42}, {"method": "RPA+ on r²SCAN's orbitals", "program": "dft", "how": "r²SCAN's value, plus the change from r²SCAN to exact exchange with random-phase correlation and a local short-range correction, evaluated once on r²SCAN's orbitals. That is for the whole cell of 96 sites at 500 eV, without the cores' correlation, at the one k-point (½, ½, 0).", "known_error": "It missed 5 measured barriers in oxides by 0.47 eV on average (at worst 1.16 too low). Another k-point moved its change by up to 0.24 eV in a test with a small gap, and by 0.03 or less in four others.", "barrier_eV": 0.42, "each_run_with_its_scf": ["45.7 minutes on 32 vCPUs, with 34 GiB", "50.3 minutes on 32 vCPUs, with 34 GiB"]}, {"method": "RPA+ on HSE06's orbitals", "program": "dft", "how": "HSE06's value, plus the change from HSE06 to exact exchange with random-phase correlation and a local short-range correction, evaluated once on HSE06's orbitals. That is for the whole cell of 96 sites at 500 eV, without the cores' correlation, at the one k-point (½, ½, 0).", "known_error": "It missed 5 measured barriers in oxides by 0.47 eV on average (at worst 1.16 too low). Other k-points moved its change by up to 0.05 eV in five hops in Si and Ge.", "barrier_eV": 0.44, "each_run_with_its_scf": ["32.2 minutes on 60 vCPUs, with 51 GiB", "60.5 minutes on 60 vCPUs, with 51 GiB"]}, {"method": "CCSD(T) embedded in RPA+", "program": "dft", "how": "The value in RPA+ on HSE06's orbitals, plus the change when coupled cluster with singles, doubles and perturbative triples replaces it for 56 electrons on and around 1 Fe and 5 O, in the same cell and at the same k-point. It keeps about 8 to 11 virtual natural orbitals for each occupied one, with an MP2 correction for more. The rest of the crystal stays in RPA+.", "known_error": "It missed 5 measured barriers in oxides by 0.46 eV on average (at worst 1.13 too low). A larger region or more virtual orbitals moved it by up to 0.03 eV in five simple closed-shell hops.", "doubts": ["Some of these results are doubtful; see the notes after them."], "barrier_eV": 0.44, "each_run_with_its_scf_and_rpa": ["121.4 minutes on 60 vCPUs, with 80 GiB", "175.7 minutes on 60 vCPUs, with 82 GiB"], "notes_on_the_results": {"doubts": ["The program warned of embedding_open_shell_cut, as given below."]}}], "warnings_in_those_runs": {"correlation_precision": "With these settings, the correlated method runs partly below double precision.", "embedding_open_shell_cut": "Energy differences, such as spin gaps, can be wrong by several tenths of an eV."}, "structures": {"about": "r²SCAN's places in the smaller cell, in Å, of the atoms near the change, at the minimum and then at the saddle, where like atoms are paired by nearness. The saddle needn't lie beside the minimum, so the arrows needn't show a single hop, and an atom's periodic image may be nearer to the guest than the place that is shown. A star marks CCSD(T)'s region.", "unit_cell_ang": [[6.582, 0.0, 0.0], [0.0, 6.582, 0.0], [0.0, 0.0, 5.971]], "supercell_ang": [[-6.582, 6.582, 5.971], [6.582, -6.582, 5.971], [6.582, 6.582, -5.971]], "atoms": ["Fe* 0.00 0.00 0.00 → -0.15 0.18 -0.53", "O* -0.43 1.74 -1.18 → -0.38 1.97 -1.25", "O* -1.93 -0.42 0.31 → -1.87 -0.47 0.35", "O* 1.93 -0.42 -0.31 → 1.81 -0.41 -0.31", "O* 0.43 1.74 1.19 → 0.43 1.72 1.15", "O* -0.44 -1.60 -1.81 → -0.45 -1.64 -1.79", "O 0.44 -1.60 1.81 → 0.42 -1.59 1.80", "Si -1.69 -1.66 -0.75 → -1.73 -1.69 -0.74", "Hf 1.69 1.73 -0.78 → 1.75 1.77 -0.78", "Si 1.70 -1.66 0.75 → 1.66 -1.64 0.76", "Hf -1.69 1.73 0.78 → -1.70 1.73 0.80", "Si -1.66 1.70 -2.25 → -1.64 1.70 -2.25", "O 1.65 0.46 -2.66 → 1.69 0.47 -2.68", "Hf 1.68 -1.62 -2.25 → 1.67 -1.61 -2.25", "O -2.87 1.72 -1.17 → -2.84 1.69 -1.15", "O -1.65 0.46 2.66 → -1.64 0.47 2.65", "O -1.66 0.47 -3.30 → -1.63 0.47 -3.32", "Hf -1.68 -1.62 2.25 → -1.67 -1.63 2.26", "Si 1.67 1.70 2.25 → 1.65 1.70 2.23"]}, "run_times": ["r²SCAN single point, in the DFT code, 2 runs (97 atoms): 25 to 36 s each on 16 vCPUs (AMD EPYC).", "HSE06 single point, in the DFT code, 2 runs (97 atoms): 150 to 220 s each on 16 vCPUs (AMD EPYC).", "RPA+ single point on r²SCAN's orbitals, in the DFT code, 2 runs (97 atoms): 2,744 to 3,022 s each on 32 vCPUs (AMD EPYC).", "RPA+ single point on HSE06's orbitals, in the DFT code, 2 runs (97 atoms): 1,934 to 3,630 s each on 60 vCPUs (AMD EPYC, Intel Xeon).", "CCSD(T) within RPA+ single point on HSE06's orbitals, in the DFT code, 2 runs (97 atoms): 7,285 to 10,542 s each on 60 vCPUs (Intel Xeon)."]}